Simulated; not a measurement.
{"formula": "Eu(NH3)2Br2", "space_group": "C2/m", "property": "refractive index and optical absorption", "method": {"name": "r²SCAN+rVV10 by independent particles, moved to HSE06's gap, without excitons, local fields, phonons or spin–orbit coupling", "program": "dft", "known_error": "We have no test on magnets, and in our tests on 54 other crystals with direct gaps over 1.2 eV, it missed the refractive index measured below the gap by 3% on average."}, "notes": ["The onsets share the error of HSE06's gap. In our tests on three rock-salt chalcogenides of divalent europium, HSE06's gap was 1 to 1.5 eV narrower than the measured one, and we have no test on its other compounds.", "The remaining notes are on the crystal's structure and ground state.", "r²SCAN can make the volume of a compound of divalent Eu 5% too small.", "r²SCAN puts europium's filled 4f states too high, so the real gap may be much wider than r²SCAN's.", "r²SCAN+rVV10 can choose the wrong magnetic order, or give one to a crystal that really has none."], "caution": "The crystal's structure or ground state is in some doubt; see the notes after the results.", "structure": {"cell": {"a": 13.477, "b": 4.442, "c": 6.116, "beta": 97.37}, "sites": [["Eu", "2a", 0, 0, 0], ["N", "4i", 0.1376, 0, 0.3461], ["H", "4i", 0.2066, 0, 0.2943], ["H", "8j", 0.1351, 0.1817, 0.447], ["Br", "4i", 0.3872, 0, 0.1916]], "relaxed_in": "r²SCAN+rVV10", "starting_structure": "a guess, made by putting other elements into another crystal's structure, and relaxing or resizing it with learned potentials"}, "values": {"refractive_index_at_long_wavelengths": 1.61, "electronic_permittivity": 2.61, "refractive_index_at_589_nm": 1.65, "refractive_index_at_589_nm_by_polarisation": {"at 48° from c": 1.58, "at 40° from a": 1.66, "along b": 1.69}, "birefringence_at_long_wavelengths": 0.09, "birefringence_at_589_nm": 0.111, "abbe_number": 22, "onset_of_direct_absorption_at_1_per_μm_eV": 3.33, "onset_above_band_gap_eV": 0.54, "onset_of_direct_absorption_at_10_per_μm_eV": 4.27, "direct_absorption_at_589_nm_per_μm": 0, "efficiency_of_an_ideal_solar_cell_0.5_μm_thick_by_direct_absorption_percent": 2.9}, "ground_state": {"method": "r²SCAN+rVV10", "program": "dft", "energy_above_hull_meV_per_atom": 0, "magnetic_order": "ferromagnetic", "kind_of_order_is_decided_in_this_method": false}, "notes_on_the_results": {"notes": ["Every transition is moved up by 2.15 eV, which makes the least direct gap 2.79 eV, as in HSE06. That is also its band gap.", "The transition across r²SCAN+rVV10's least direct gap, at Γ, is weak: its Kane energy 2|p|²/m is 0.02 eV, as a mean over polarisations. No transition at that point up to 3.0 eV higher has a mean Kane energy of 1 eV.", "Direct absorption that is under 1 per μm, but can still matter in a thick piece, begins at the least direct gap of 2.79 eV.", "Some polarisation reaches 1 per μm at 3.31 eV, and at 3.54 eV all of them do, a spread of 0.23 eV. The first polarisation lies along b and the last at 46° from a, 90° apart.", "Up to 10 eV, the mean ε₂, smoothed by 0.1 eV, has peaks of 0.59 at 3.6 eV, 0.83 at 4.3 eV, 0.22 at 6.3 eV and 3.2 at 9.4 eV.", "Sunlight (AM1.5G) offers 3.2 mA/cm² above the band gap of 2.79 eV, of which a film 500 nm thick on a mirror, with no reflection at its front, absorbs 1.3. With only the radiative loss of a perfect absorber with that gap, a film's efficiency would be 2.9%. That is as uncertain as the absorption near the edge.", "The shift exceeds the gap that it corrects, so the strength of the absorption near the edge is uncertain. Where that absorption is strong, the index is uncertain too, even at long wavelengths. In a magnet one shift for all transitions is crude, and those within an ion's own shell, which colour many such crystals, are missing. Local fields would lower the index and the absorption most for light polarised perpendicular to its chains. r²SCAN+rVV10 misplaces the f levels of Eu, so the transitions from or to them are unreliable.", "The remaining notes are on the crystal's structure and ground state.", "The magnetic order is undecided, since the lowest states are too close to rank with confidence.", "The gap depends on the order: in r²SCAN+rVV10 and on the same k-points, another state, with opposed spins and no net moment, has a gap that is 0.07 eV wider."]}, "run_times": {"this_property": ["HSE06 single point with band energies (11 atoms, 48 k-points, bands at 4 k-points, spin-polarised): 18 s on 16 vCPUs (AMD EPYC).", "r²SCAN+rVV10 single point with independent-particle optics (11 atoms, 240 k-points, 120-point k-mesh for the optics, 77 bands, k·p interpolation between the k-points, spin-polarised): 22 s on 16 vCPUs (AMD EPYC).", "r²SCAN+rVV10 single point with independent-particle optics (11 atoms, 240 k-points, 1 k-point for the optics, 28 empty bands, spin-polarised): 32 s on 16 vCPUs (AMD EPYC).", "Together these used 19 vCPU-minutes."]}}